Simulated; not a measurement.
{"formula": "KCoVSe3", "space_group": "P2_1/m", "property": "relaxed structure and formation energy", "method": {"name": "r²SCAN", "program": "dft", "known_error": "On compounds other than oxides and halides in our tests, it missed measured formation enthalpies by 0.06 eV per atom and volumes by 1.6% on average. Its competing phases and elements may have used any of our builds. Put on one zero, their energies agreed within 0.13 meV per atom in nine of ten, but about one magnetic run in fifty ended in another state."}, "notes": ["A learned potential took the relaxation's first steps, and DFT finished it. No distortion of lower symmetry was looked for, except any that an order of spins or orbitals brings, so the crystal may be unstable against one.", "The hull is built from a list of measured and predicted phases of these elements, in the same method. Most of those were relaxed by a learned potential and then loosely by DFT, which in a few left the potential's cell as it was.", "In our tests the cohesive energies of 22 transition metals missed by 0.4 eV per atom on average, and a compound carries its elements' errors in proportion.", "A label such as Se1 counts that element's sites, in the structure's order.", "Our list of phases has no other structure of this formula, so none was compared.", "Its gap is called direct or indirect in the zone of the magnetic cell, which is twice as large as the crystal's primitive cell and folds its bands.", "r²SCAN's large moments can open a gap in a chalcogenide or pnictide of Fe, Co or Ni that is really a metal, as FeSe is, though a real gap may also be over twice as wide.", "r²SCAN can choose the wrong magnetic order, or give one to a crystal that really has none."], "values": {"formation_energy_eV_per_atom": -0.906, "energy_above_hull_meV_per_atom": 9, "cohesive_energy_eV_per_atom": 3.88, "band_gap_eV": 0.34, "gap_is_direct": false, "least_direct_gap_eV": 0.38, "density_g_per_cm3": 4.56, "volume_Å3_per_atom": 23.4, "magnetic_order": "antiferromagnetic", "kind_of_order_is_decided_in_this_method": true, "net_moment_μB_per_formula_unit": 0.0, "dimensions_of_bonding": 3, "is_polar": false, "nearest_neighbours_Å": {"Co–Se": 2.31, "V–Se": 2.53, "K–Se": 3.23}, "neighbours": {"K": "7 Se at 3.23 to 3.50 Å", "Co": "4 Se (1 at 2.31, 1 at 2.42 and 2 at 2.44 Å), 2 Co at 2.76 Å and 2 V at 2.96 Å [CoSe₄ tetrahedron, angles 101 to 111°]", "V": "6 Se (1 at 2.53, 4 at 2.58 and 1 at 2.61 Å) and 2 Co at 2.96 Å [VSe₆ octahedron, angles 81 to 101°]", "Se1": "1 Co at 2.31 Å, 2 V at 2.58 Å and 3 K (2 at 3.35 and 1 at 3.37 Å)", "Se2": "3 V (2 at 2.58 and 1 at 2.61 Å) and 2 K at 3.23 Å", "Se3": "3 Co (1 at 2.42 and 2 at 2.44 Å), 1 V at 2.53 Å and 2 K at 3.50 Å"}, "shortest_distances_of_other_pairs_Å": {"K–K": 3.77, "V–V": 3.77, "K–Co": 3.91}, "lowest_mixture_of_other_formulas": [{"formula": "K2Co3Se4", "space_group": "Ibam", "share_of_atoms": 0.429, "formation_energy_eV_per_atom": -0.721, "structure_is_from": "our own calculations"}, {"formula": "V3Se4", "space_group": "C2/m", "share_of_atoms": 0.333, "formation_energy_eV_per_atom": -1.047, "structure_is_from": "the Materials Project"}, {"formula": "K3VSe4", "space_group": "Pnma", "share_of_atoms": 0.191, "formation_energy_eV_per_atom": -1.268, "structure_is_from": "Alexandria"}, {"formula": "CoSe", "space_group": "F-43m", "share_of_atoms": 0.048, "formation_energy_eV_per_atom": -0.304, "structure_is_by_analogy": true}], "energy_above_that_mixture_meV_per_atom": 9}, "structure": {"cell": {"a": 8.504, "b": 3.769, "c": 9.536, "beta": 113.28}, "sites": [["K", "2e", 0.2358, 0.25, 0.2475], ["Co", "2e", 0.0773, 0.25, 0.6115], ["V", "2e", 0.689, 0.25, 0.1615], ["Se", "2e", 0.1178, 0.25, 0.8662], ["Se", "2e", 0.5272, 0.25, 0.8645], ["Se", "2e", 0.7762, 0.25, 0.4474]], "relaxed_in": "r²SCAN", "before_relaxation": {"source": "a calculated one from the Alexandria database", "space_group": "P2_1/m", "cell": {"a": 8.577, "b": 3.649, "c": 9.602, "beta": 115.66}, "sites": [["K", "2e", 0.2442, 0.25, 0.2582], ["Co", "2e", 0.0839, 0.25, 0.6039], ["V", "2e", 0.7017, 0.25, 0.1702], ["Se", "2e", 0.1132, 0.25, 0.8585], ["Se", "2e", 0.5295, 0.25, 0.8694], ["Se", "2e", 0.7733, 0.25, 0.4487]]}}, "notes_on_the_results": {"notes": ["Through its 4 Se, Co shares edges with 2 Co and 2 V, and corners with 2 Co (Co–Se–Co 101°) and 1 V. Through its 6 Se, V shares edges with 2 Co and 4 V, and a corner with 1 Co. That count leaves out K.", "The formation energy is relative to bcc K, ferromagnetic fcc Co (lower in r²SCAN than its usual form), bcc V and trigonal Se."]}, "run_times": {"relaxation_and_ground_state": ["The learned potential PET-OMat, first guess at the structure, which DFT may not use (12 atoms): 10 s on 4 vCPUs (Intel Xeon).", "r²SCAN single point, 2 runs (12 atoms): 22 s (120 k-points, light settings) and 35 s (40 k-points, spin-polarised) on 4 vCPUs (Intel Xeon).", "r²SCAN single point, 53 runs (spin-polarised): from 9 s (12 atoms, 120 k-points, light settings) to 92 s (24 atoms, 192 k-points) on 16 vCPUs, summing to 31 min.", "r²SCAN relaxation, 7 runs (spin-polarised): from 39 s (24 atoms, 36 k-points, 7 steps) to 1.8 min (12 atoms, 140 k-points, 12 steps) on 16 vCPUs (Intel Xeon), summing to 7.2 min.", "r²SCAN single point with band energies, 3 runs (24 atoms, 192 k-points, spin-polarised): from 2.3 min (bands at 30 k-points) to 2.9 min (bands at 102 k-points) on 16 vCPUs (Intel Xeon), summing to 7.7 min.", "Together these used 12 vCPU-hours."]}}